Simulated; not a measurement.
{"formula": "Ti3AlC2", "space_group": "P6_3/mmc", "property": "the optical frequencies, with the atoms that move in each", "method": {"name": "lattice dynamics at Γ, starting from the crystal as relaxed in MS2", "program": "VASP 6.6.1", "run_in": "MS2", "as_run": ["VASP calculated the vibrations at Γ from displacements in MS2, for the relaxed crystal."], "in_general": "The harmonic frequencies at the zone centre of the primitive cell are calculated in the ground state's own method and magnetic order, for a metal or an insulator. They leave out the longitudinal shift, anharmonicity and the rest of the zone, so they can't show that a crystal is stable. Against 15 or more crystals' measurements, r²SCAN's and HSE06's highest frequency was typically 2 or 3% off, more if soft. Our DFT code gives the force constants, or VASP the forces on displaced atoms, from which our own scripts take them. The scripts impose the crystal's symmetry and the acoustic sum rule, and find the modes."}, "notes": ["VASP calculated the vibrations at Γ from displacements in MS2, for the relaxed crystal."], "values": {"lowest_optical_vibration_at_Γ_in_cm⁻¹": 78, "highest_vibration_at_Γ_without_the_longitudinal_shift_in_cm⁻¹": 677}, "structure": {"cell": {"a": 3.067, "c": 18.583}, "sites": [["Ti", "2a", 0, 0, 0], ["Ti", "4f", "1/3", "2/3", 0.1272], ["Al", "2b", 0, 0, 0.25], ["C", "4f", "1/3", "2/3", 0.5693]], "relaxed_in": "MS2", "starting_structure": "a calculated one from the Materials Project"}, "notes_on_the_results": {"notes": ["Optical vibrations at Γ in cm⁻¹, each with the element that has the largest share of its kinetic energy: 78 (×2, 86% Ti), 118 (87% Ti), 130 (×2, 64% Al), 170 (×2, 85% Al), 188 (×2, 92% Ti), 200 (50% Ti), 204 (×2, 59% Ti), 275 (94% Ti), 285 (×2, 100% Ti), 285 (×2, 98% Ti), 292 (76% Al), 348 (54% Al), 401 (97% Ti), 418 (86% Ti), 557 (84% C), 568 (84% C), 638 (×2, 92% C), 639 (×2, 92% C), 640 (×2, 86% C), 641 (×2, 86% C), 674 (94% C), 677 (94% C).", "Each element's frequency in cm⁻¹, if one of its atoms moved in every primitive cell, all in step, with the other atoms held, as a root mean square over sites and directions: Ti 286, Al 212 and C 600. That leaves out the forces between an atom and its own copies, the nearest 3.1 Å away, so an atom that moved alone could be far faster. The root mean square of all the frequencies at Γ, with the three acoustic ones as zero, is 411 cm⁻¹."]}, "run_times": {"this_calculation": ["VASP, MS2 forces in one displaced cell for Γ phonons, 7 runs (12 atoms, 768 k-points): 6.4 to 28 min each on 16 vCPUs, summing to 2.4 h."]}}